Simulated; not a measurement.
{"property": "core-level binding energies and their shifts (XPS)", "surface": "α-quartz SiO₂(0001) with 9.7 geminal silanols per nm²", "species": "InCl3 (indium trichloride), adsorbed whole. Its In is bonded to 1 O of the surface. It accepts 1 hydrogen bond.", "structure_from": "r²SCAN+rVV10 in our DFT code relaxed it, after a search with a learned potential. It's the lowest structure found in which the adsorbate stays whole, and its reactions, which may lead lower, weren't searched for. In that functional it lies at -1.30 eV from the clean slab and the free adsorbate.", "series": ["Core levels after adsorption of the compounds MCl3 on α-quartz SiO₂(0001) with 9.7 geminal silanols per nm², changing the central atom M", "Core levels after adsorption of InCl3 on hydroxylated SiO₂, changing its form and face"], "slab": "The slab was cut from the bulk crystal, with five planes of Si. Its lowest layers are held at the bulk's places, and their cut bonds are capped with OH. Its top was annealed with the learned potential PET-MAD-S 1.6, and r²SCAN+rVV10 then chose among several forms. Here its cell has 35 Si, 84 O, 28 H, In and 3 Cl in all, on 1.44 nm², which makes 0.70 of the added species per nm².", "definition": "A binding energy is the energy that takes one electron out of that atom's core shell, with the other electrons relaxed and the nuclei held, as in the main line of an X-ray photoelectron spectrum (XPS). It counts from the clean face's vacuum level, with the substrate's own lines held where they are on the clean face, as spectra are aligned in practice. A measured spectrum counts from the sample's Fermi level, and so lies several eV lower, so it's the distances between the lines here, the substrate's included, that compare with one. A shift is this line less the other, so that a positive one is a higher binding energy. Its initial-state part is the change in the depth of the shell's Kohn–Sham level without a hole, and its final-state part is the rest, which is negative where the hole is better screened. Satellites, multiplets and vibrations are left out.", "method": "Plane-wave PAW DFT in VASP 6.6.1, in r²SCAN, HSE06 and PBEsol, all on that one structure, with a cutoff of 450 eV, real-space projectors, Gaussian smearing of 0.05 eV, the Γ point, and the Coulomb kernel cut off across the vacuum. The PAW files are Si_GW, O, H, In_d and Cl_GW. Each energy is the difference of two self-consistent total energies, with and without the hole (ΔSCF). The hole is spherical and has no spin, and the rest of the core is frozen. The runs have no spin. The electron leaves the slab. Our own classical correction turns the thin slab, with a hole in every cell, into a thick solid with one hole. It treats the hole as a charge in a layered dielectric (after Komsa and Pasquarello, Phys. Rev. Lett. 110, 095505, 2013), whose permittivity is the slab's own answer to a field in r²SCAN. With a hole the bands' fillings are held, with few or no empty bands, so VASP's warnings of too few bands and of their order are expected. The energy is minimised until a step gains under 3 meV, or for at most 16 steps (twice, if those still gain over 30), in PBEsol from the ground state's orbitals, and then in each other functional from the last one's. That aims at the state which grows out of the ground state, though where the hole pulls an empty level down, electrons can drift into it. Charges are Bader's, from critic2, and count the hole's own. They're only a rough guide to a shift, since a hole makes its atom's basin swell, and the border between two atoms of one element moves easily. So a species' gain of Bader electrons overstates what the hole draws from the slab, most of all where its atom is bonded to the surface. A bond here is a distance within about 0.4 Å of the sum of two covalent radii.", "scale": "The calculation gives only differences, so each functional is made to match one measured line of each element, which no shift depends on: In 3d5/2 at 443.9 eV from the Fermi level in indium (as given by the X-Ray Data Booklet), with HSE06 made to match r²SCAN on InMe3 gas instead; Cl 2p3/2 at 207.39 eV in HCl gas (as given by Beach, 1985); O 1s at 539.9 eV in H2O gas (as given by Ozaki et al., 2016); Si 2p3/2 at 107.1 eV in SiH4 gas (our estimate from the 107.3 eV that Ozaki et al., 2016 give for Si 2p, which we take for the doublet's centre). ", "known_errors": "Our lab check was on OH, water and small molecules on oxides, half of them on TiO₂. r²SCAN missed 14 measured shifts between two lines of one element in one sample by 0.30 eV on average, or 11% of their mean size (HSE06 by 0.31 eV and PBEsol by 0.29 eV), and by 1.1 at most, and had the right sign in 14 of the 14 of 0.2 eV or more. It missed 4 distances between lines of unlike elements by 0.34 eV on average, or 0.16% (HSE06 by 0.26 eV and PBEsol by 0.53 eV), and by 0.5 at most. That met our own marks. It had no case like this one, with such a species on this sort of substrate, so these values' errors may be larger. The scale of In is set in a metallic crystal, and carries over to other materials less well. On such scales r²SCAN's binding energies of gases were off from measurements by -0.1 to +0.1 eV for Sn, -1.2 to -0.3 eV for Ti, -1.1 to -0.3 eV for Cr, +0.3 to +0.4 eV for Fe and +0.2 to +0.9 eV for Co (at most 0.3%), and no other element was tested. A distance between such a line and another element's has that error too, and shifts between like compounds should be surer. On the molecules by which we chose the PAW files, r²SCAN's shifts differed on average from those of all-electron PySCF, whose whole core relaxes, by 0.04 eV for In (2%; 3 molecules; 0.08 eV in the final-state part alone), 0.09 eV for Cl (3%; 7 molecules; 0.03 eV in the final-state part alone), 0.03 eV for O (2%; 8 molecules; 0.05 eV in the final-state part alone) and 0.18 eV for Si (7%; 6 molecules; 0.11 eV in the final-state part alone). In tests on a few insulators and semiconductors, a line moved by 0.03 eV on average and 0.16 at most with the holes twice as far apart, at the same coverage (21 holes, in PBEsol); by 0.03 eV on average and 0.10 at most with a thicker slab (9 holes, in PBEsol); by 0.01 eV on average and 0.08 at most with a finer k-mesh (15 holes, in PBEsol); by 0.03 eV on average and 0.13 at most with a cutoff of 600 eV and exact projectors (9 holes, in r²SCAN). Between our thin slabs of one compound, the distance of the substrate's own lines from each other varies by up to about 0.4 eV (0.7 in SrTiO₃). No shift of a surface species from a free molecule was checked against measurements, and such a one also has the error of the face's vacuum level. The lines are for this coverage, and include the field of the species in the other cells. In three PBEsol tests outside metals, a quarter of the coverage moved a line by 0.14 to 0.37 eV, or 14 to 27% of the species' change to the vacuum level. A line also depends on its structure: bonds 0.02 Å shorter moved one molecule's Hf 4f by 0.22 eV.", "substrate": {"about": "Its own lines are of a hole on one atom near the clean slab's middle, which is only 5 Å under its outermost atoms, moved by their initial-state shifts to the mean of that element's atoms there.", "binding_energy_eV": {"Si 2p3/2": {"r²SCAN": 108.69, "HSE06": 108.74, "PBEsol": 108.44}, "O 1s": {"r²SCAN": 538.0, "HSE06": 537.98, "PBEsol": 537.98}}, "electronic_permittivity_in_the_slab's_middle_in_r²SCAN": 2.4, "change_of_the_vacuum_level_from_the_clean_face's_in_r²SCAN_eV": 0.43}, "lines": [{"line": "In 3d5/2", "atom": "In1", "which_is": "In in InCl3, bonded to 3 Cl, and to O of the surface", "atoms_like_it_with_itself": 1, "bond_lengths_ang": {"Cl": [2.31, 2.34, 2.36], "surface O": [2.21]}, "height_over_the_clean_face's_outermost_heavy_atom_ang": 2.0, "binding_energy_eV": {"r²SCAN": 451.68, "HSE06": 451.71, "PBEsol": 451.51}, "shifts": [{"from": "free InCl3's In bonded to 3 Cl", "eV": {"r²SCAN": -1.62, "HSE06": -1.63, "PBEsol": -1.65}, "initial-state_part_in_r²SCAN_eV": -0.86, "final-state_part_in_r²SCAN_eV": -0.76}], "in_r²SCAN": {"bader_charge_without_and_with_the_hole_e": [1.68, 2.08], "species'_gain_of_bader_electrons_with_the_hole": 0.12, "correction_for_the_hole's_images_already_included_eV": 2.61}}, {"line": "Cl 2p3/2", "atom": "Cl2", "which_is": "Cl in InCl3, bonded to In", "atoms_like_it_with_itself": 3, "bond_lengths_ang": {"In": [2.34]}, "height_over_the_clean_face's_outermost_heavy_atom_ang": 2.1, "binding_energy_eV": {"r²SCAN": 204.54, "HSE06": 204.53, "PBEsol": 204.54}, "shifts": [{"from": "free InCl3's Cl bonded to In", "eV": {"r²SCAN": -1.38, "HSE06": -1.4, "PBEsol": -1.42}, "initial-state_part_in_r²SCAN_eV": -0.69, "final-state_part_in_r²SCAN_eV": -0.69}], "in_r²SCAN": {"bader_charge_without_and_with_the_hole_e": [-0.58, 0.11], "species'_gain_of_bader_electrons_with_the_hole": 0.09, "range_of_the_like_atoms'_initial-state_shifts_from_this_one_eV": [0.0, 0.22], "correction_for_the_hole's_images_already_included_eV": 2.62}}, {"line": "O 1s", "atom": "O3", "which_is": "surface O bonded to H and Si, and to In of the species", "atoms_like_it_with_itself": 1, "bond_lengths_ang": {"H": [1.01], "Si": [1.65], "species In": [2.21]}, "hydrogen_bonds": ["donated to O, 1.59 Å from the H"], "height_over_the_clean_face's_outermost_heavy_atom_ang": -0.2, "binding_energy_eV": {"r²SCAN": 538.79, "HSE06": 538.79, "PBEsol": 538.69}, "shifts": [{"from": "the substrate's own line", "eV": {"r²SCAN": 0.79, "HSE06": 0.81, "PBEsol": 0.71}, "initial-state_part_in_r²SCAN_eV": 0.88, "final-state_part_in_r²SCAN_eV": -0.09}], "in_r²SCAN": {"bader_charge_without_and_with_the_hole_e": [-1.49, -0.89], "correction_for_the_hole's_images_already_included_eV": 2.42}}], "agreement_of_the_functionals": {"shifts_whose_sign_they_agree_on": 3, "shifts_whose_sign_they_disagree_on": 0, "their_mean_span": "0.06 eV, or 4% of the shifts' mean size"}, "clean_face's_top_atoms'_binding_energies_in_r²SCAN_eV": ["O bonded to H and Si, 0.3 Å deep: 538.32", "O bonded to 2 Si, 1.5 Å deep: 538.17", "O bonded to 2 Si, 2.3 Å deep: 538.12"], "structure": {"about": "In Å, with z along the outward normal. The atoms with lines are numbered, and the rest of the species and the slab's nearest atoms follow.", "cell_ang": [[12.878, 0.0, 0.0], [-6.439, 11.153, 0.0], [0.0, 0.0, 23.0]], "atoms": ["In1 0.00 0.00 0.00", "Cl2 0.88 2.16 0.04", "O3 -0.39 -0.19 -2.17", "Cl -2.11 -0.54 0.78", "Cl 1.75 -1.58 0.16", "H -0.65 -1.15 -2.31", "Si -0.88 1.12 -3.05", "H 2.85 -0.10 -1.09", "O -0.82 -2.72 -2.11", "O 0.45 1.89 -3.51", "O -1.79 2.05 -2.07", "O -1.71 0.72 -4.37", "H -1.76 -2.97 -2.06", "H -2.74 1.83 -2.03", "H 3.31 2.16 -1.98", "O 3.21 0.37 -1.86", "O -3.18 -1.21 -3.51", "H 1.09 4.94 -1.91", "O 1.41 -2.81 -3.50", "H -1.35 3.76 -2.07", "H 4.25 -2.70 -2.13", "O 0.57 -1.28 -5.45", "Si -2.77 -0.40 -4.84"]}, "run_times": ["the ground state of a slab in VASP, in PBEsol and then r²SCAN and then HSE06, with its answer to a field (151 atoms): 1,742 s on 16 vCPUs (AMD EPYC).", "a core hole of a slab in VASP, in PBEsol and then r²SCAN and then HSE06, 3 runs (151 atoms): 858 to 1,307 s each on 16 vCPUs (AMD EPYC, Intel Xeon)."]}